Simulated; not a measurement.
{"formula": "BaIr3Si2", "space_group": "P6/mmm", "property": "orbital make-up of the electronic states", "method": {"name": "r²SCAN, with Löwdin's projections of the states", "program": "our DFT code", "known_error": "In our tests on 61 crystals, our DFT code and VASP agreed within 0.05 eV on a centre and 1 point on a share nine times in ten, but another choice of orbitals often changes a share by 10 to 60% of itself, and typically moves a centre by 0.1 eV, or by 0.3 for an early metal's d and 0.7 for a metal's p."}, "notes": ["Our DFT code projects the states on free atoms' orbitals, made orthogonal by Löwdin's method, and our own script averages over energy, so counts and shares are approximate.", "A shell's centre is the mean energy of the middle 80% of its filled states, over all its element's atoms, and its marks are the means around their 10% and 90% points. Its count includes its share of the bonds, so a formally empty shell has one too.", "Energies are from the Fermi level, and states are counted down to −12 eV, or −17 for Ba 5p and Si 3p. A shell may have gaps between its marks, so its centre is a mean and needn't be a level. Weight in a distant band can pull a mark far out, and the centre too.", "Densities of states are of both spins, and are converged to about 5%, except beside narrow peaks and in dips. Those at the Fermi level are averaged over about 0.1 eV, so beside a steep edge they take in its tail.", "The rest of the states lies in shells that aren't named, such as most elements' outer s, or in no orbital, as between the atoms. Most metals' empty p shells aren't projected on, so their neighbours' counts and shares take in part of that weight.", "The empty d shell of Ba is projected on for the shares, and not for the counts.", "The d shell of Ba is wide enough to take in part of the neighbours' states, so its weight at the Fermi level can be too high.", "These states are calculated without spin–orbit coupling, which would split Ba 5p and Ir 5d."], "values": {"filled_shells": {"Ba 5p": {"electrons_per_atom": 6.0, "centre_eV": -12.82, "lower_mark_eV": -13.4, "upper_mark_eV": -10.2}, "Ir 5d": {"electrons_per_atom": 8.2, "centre_eV": -2.96, "lower_mark_eV": -5.8, "upper_mark_eV": -1.2}, "Si 3p": {"electrons_per_atom": 2.8, "centre_eV": -4.54, "lower_mark_eV": -7.9, "upper_mark_eV": -1.2}}, "states_at_the_fermi_level_per_eV_per_atom": 0.29, "mean_states_per_eV_per_atom_in_ranges_from_the_fermi_level": {"−1.5 to 0 eV": 0.67, "−0.3 to 0 eV": 0.22, "0 to 0.3 eV": 0.36, "0 to 1.5 eV": 0.3}, "shares_at_the_fermi_level_percent": {"Ir 5d": 47, "Si 3p": 23, "Ba 5d": 11, "the rest": 20}, "states_at_the_fermi_level_per_eV_per_atom_of_its_element": {"Ba 5d": 0.18, "Ir 5d": 0.27, "Si 3p": 0.2}}, "structure": {"cell": {"a": 5.816, "c": 3.577}, "sites": [["Ba", "1a", 0, 0, 0], ["Ir", "3g", 0.5, 0, 0.5], ["Si", "2c", "1/3", "2/3", 0]], "relaxed_in": "r²SCAN", "starting_structure": "a calculated one from the Alexandria database"}, "ground_state": {"method": "r²SCAN", "program": "our DFT code", "energy_above_hull_meV_per_atom": 73, "magnetic_order": "none"}, "notes_on_the_results": {"notes": ["Within 1.5 eV of the Fermi level the density of states, per eV and atom and averaged over about 0.1 eV, is highest (1.47) at −1.30 eV. It stays above half of that from −2.73 to −0.98 eV, which reaches beyond those 1.5 eV. Within 1.5 eV of the Fermi level it is lowest (0.22) at −0.15 eV."]}, "run_times": {"this_property": ["Our DFT code, r²SCAN single point with density of states, 2 runs (6 atoms, 490 k-points, 3,042-point k-mesh for the density of states): 30 to 31 s each on 4 vCPUs (AMD EPYC).", "Of these, the runs added for the analysis of the shells (methods run: r²SCAN) used 2.0 vCPU-minutes.", "Of these, the runs added for the analysis of the Fermi level (methods run: r²SCAN) used 2.1 vCPU-minutes.", "A calculation may also rest on runs that weren't added for it."]}}